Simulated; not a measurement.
{"material": "amorphous ScTaO₄ on Si", "family": "amorphous insulators on silicon, germanium and other cubic channels", "design": {"channel": "Si", "host": "Sc", "guest": "Ta", "share": 0.5, "nitrogen": 0}, "what": "one periodic stack of amorphous ScTaO₄ and Si(001), with two interfaces", "formula": "Sc19Ta19O92Si88", "method": "A stack is periodic, with two abrupt interfaces on Si(001), and has no native oxide, interlayer, hydrogen or fixed charge. The insulator has just enough extra anions to take the electrons of the faces' cut bonds. The insulator was melted and quenched between the faces by the learned potential PET-MAD, with every mass set to 25 u, under restraints that keep the channel whole, its back bonds free of anions, the anions apart and the film unpolarised. Then r²SCAN relaxed it for up to about eight steps at one k-point, with the channel's inner planes held, and lined up the two sides by the potentials at their atoms. The insulator's edges are medians over 6 cells of the glass alone, which PET-MAD quenched and r²SCAN relaxed. They are from PBE0 with 1/ε∞ of exact exchange, in one snapshot of PET-MAD's zero-point and 300 K vibrations. The channel's edges are HSE06's at r²SCAN's lattice, with the valence edge raised as spin–orbit coupling raises r²SCAN's. The code is our DFT code, but for the channel's lattice and spin–orbit shift and the glass's ε∞, which are VASP's.", "check_against_measurements": {"summary": "This method failed its check, against internal photoemission from one group on 12 channels and photoemission from seven groups on silicon. Between channels, a change in the insulator's conduction edge over the channel's valence edge was 0.68 eV off (root mean square), where 0.5 was allowed and predicting no change gives 0.70. A change of insulator was 0.69 eV off for electrons, against 0.64, and 0.87 for holes, against 0.92. Without silica, both were about twice as far off as predicting no change. Against internal photoemission, the conduction edges of insulators other than silica lay 0.5 eV too low on silicon, on average, and 0.5 eV too high on germanium. Barriers for holes were 0.7 eV too high on average, and Al₂O₃'s and HfO₂'s on silicon 0.9 to 2.3 eV too high. Nine of the alloy channels weren't compared, SiGe among them. The channel's gap, which the barrier for electrons subtracts, is unchecked, as are the density, the permittivity and the bonds.", "properties": {}}, "caveats": ["The potential feels no long-range field, and it sets where the ions near the interface end up, and so the interface's dipole. Melting eight pairs again in r²SCAN moved their mean barriers by up to 0.7 eV, and the standard errors leave that out.", "A stack has a gap if r²SCAN gives it over 0.3 eV at its one k-point. The others are averaged in, and the mean is unsound if they are the majority.", "By our own rule, a cell is partly crystallised if its cations' strongest Bragg peak is over half a perfect crystal's. Glassy ones have 0.15 to 0.4 of it, and some lie between.", "The hybrid's gaps of these glasses can miss those of real films by about 2 eV either way. Silica's is 9.9 eV against a measured 8.9 (Afanas'ev and Stesmans, 2000)."], "against_photoemission": "This very pair wasn't compared. In the check's LaScO₃ on Si, the insulator's conduction edge over the channel's valence edge is 0.18 eV below one group's measured value, and the barrier for holes is within 0.1 eV of what follows from that group's gap of the insulator. In the check's Sc₂O₃ on Si, the insulator's conduction edge over the channel's valence edge is 0.33 eV below one group's measured value, and the barrier for holes is 0.51 eV above what follows from that group's gap of the insulator. In the check's Ta₂O₅ on Si, the barrier for holes is 0.53 eV above one group's measured value. This design may miss by another amount.", "this_stack": {"electron_barrier_ev": 0.888, "hole_barrier_ev": 3.729, "r2scan_gap_at_one_k_point_ev": 1.183}, "mean_of_all_stacks": {"electron_barrier_ev": 0.78, "hole_barrier_ev": 3.846, "percent_with_a_gap": 80.0}, "partly_crystallised": false, "strongest_bragg_peak_of_the_cations": 0.228, "mean_atom_of_the_channel_faces": {"bonds_to_insulator_anions": 2.062, "bonds_to_insulator_cations": 0.0, "bonds_along_the_face": 0.0, "share_with_under_four_bonds": 0.0}, "largest_force_left_ev_angstrom": 0.244, "quench_ps": 14.4, "structure_from_learned_potential": {"lattice_angstrom": [[10.88, 0.0, 0.0], [0.0, 10.88, 0.0], [0.0, 0.0, 31.479]], "sites_fractional": [["Si", 0.9867, 0.9835, 0.4384], ["Si", 0.2725, 0.2599, 0.4201], ["Si", 0.9987, 0.4848, 0.4303], ["Si", 0.279, 0.7624, 0.4355], ["Si", 0.4727, 0.9841, 0.4329], ["Si", 0.7926, 0.2661, 0.4386], ["Si", 0.4744, 0.4648, 0.4364], ["Si", 0.7724, 0.7781, 0.4372], ["Si", 0.1284, 0.3775, 0.384], ["Si", 0.3833, 0.1178, 0.3827], ["Si", 0.13, 0.8727, 0.3942], ["Si", 0.3834, 0.621, 0.3913], ["Si", 0.6323, 0.3677, 0.3958], ["Si", 0.8846, 0.1238, 0.3913], ["Si", 0.6266, 0.8783, 0.3925], ["Si", 0.8772, 0.6298, 0.3929], ["Si", 0.0002, 0.2483, 0.3449], ["Si", 0.2451, 0.9961, 0.3455], ["Si", 0.0025, 0.7523, 0.3481], ["Si", 0.2551, 0.507, 0.3449], ["Si", 0.5101, 0.2526, 0.3459], ["Si", 0.7508, 0.0031, 0.3478], ["Si", 0.5051, 0.7498, 0.3475], ["Si", 0.7494, 0.5006, 0.3494], ["Si", 0.125, 0.125, 0.3024], ["Si", 0.375, 0.375, 0.3024], ["Si", 0.125, 0.625, 0.3024], ["Si", 0.375, 0.875, 0.3024], ["Si", 0.625, 0.125, 0.3024], ["Si", 0.875, 0.375, 0.3024], ["Si", 0.625, 0.625, 0.3024], ["Si", 0.875, 0.875, 0.3024], ["Si", 0.0, 0.0, 0.2592], ["Si", 0.25, 0.25, 0.2592], ["Si", 0.0, 0.5, 0.2592], ["Si", 0.25, 0.75, 0.2592], ["Si", 0.5, 0.0, 0.2592], ["Si", 0.75, 0.25, 0.2592], ["Si", 0.5, 0.5, 0.2592], ["Si", 0.75, 0.75, 0.2592], ["Si", 0.125, 0.375, 0.216], ["Si", 0.375, 0.125, 0.216], ["Si", 0.125, 0.875, 0.216], ["Si", 0.375, 0.625, 0.216], ["Si", 0.625, 0.375, 0.216], ["Si", 0.875, 0.125, 0.216], ["Si", 0.625, 0.875, 0.216], ["Si", 0.875, 0.625, 0.216], ["Si", 0.0, 0.25, 0.1728], ["Si", 0.25, 0.0, 0.1728], ["Si", 0.0, 0.75, 0.1728], ["Si", 0.25, 0.5, 0.1728], ["Si", 0.5, 0.25, 0.1728], ["Si", 0.75, 0.0, 0.1728], ["Si", 0.5, 0.75, 0.1728], ["Si", 0.75, 0.5, 0.1728], ["Si", 0.125, 0.125, 0.1296], ["Si", 0.375, 0.375, 0.1296], ["Si", 0.125, 0.625, 0.1296], ["Si", 0.375, 0.875, 0.1296], ["Si", 0.625, 0.125, 0.1296], ["Si", 0.875, 0.375, 0.1296], ["Si", 0.625, 0.625, 0.1296], ["Si", 0.875, 0.875, 0.1296], ["Si", 0.005, 0.9983, 0.0864], ["Si", 0.2439, 0.2501, 0.0857], ["Si", 0.9963, 0.5007, 0.084], ["Si", 0.2484, 0.7515, 0.0837], ["Si", 0.4993, 0.0022, 0.0869], ["Si", 0.7434, 0.2562, 0.0876], ["Si", 0.4942, 0.5071, 0.0868], ["Si", 0.7477, 0.749, 0.0851], ["Si", 0.1193, 0.3733, 0.04], ["Si", 0.37, 0.1221, 0.0442], ["Si", 0.1298, 0.8818, 0.0383], ["Si", 0.379, 0.6314, 0.0398], ["Si", 0.6184, 0.3827, 0.0449], ["Si", 0.8713, 0.1279, 0.0495], ["Si", 0.622, 0.88, 0.0429], ["Si", 0.8625, 0.6161, 0.0391], ["Si", 0.9877, 0.2355, 0.0014], ["Si", 0.2899, 0.9801, 0.9936], ["Si", 0.9683, 0.774, 0.0043], ["Si", 0.2711, 0.4795, 0.0003], ["Si", 0.4729, 0.2734, 0.0062], ["Si", 0.77, 0.993, 0.0042], ["Si", 0.5123, 0.7584, 0.9943], ["Si", 0.7009, 0.5193, 0.9931], ["O", 0.079, 0.2475, 0.8896], ["O", 0.9318, 0.8238, 0.8328], ["O", 0.2513, 0.6645, 0.7844], ["Ta", 0.5333, 0.0797, 0.6446], ["Ta", 0.6812, 0.32, 0.5866], ["Sc", 0.6206, 0.7483, 0.7442], ["Ta", 0.1951, 0.3092, 0.8507], ["O", 0.5394, 0.8661, 0.5444], ["O", 0.5837, 0.2507, 0.5438], ["O", 0.3408, 0.6748, 0.6356], ["Ta", 0.221, 0.617, 0.9036], ["Sc", 0.3794, 0.8631, 0.9147], ["O", 0.5282, 0.1183, 0.7058], ["Sc", 0.8192, 0.4876, 0.7825], ["O", 0.3697, 0.9902, 0.6566], ["O", 0.7512, 0.6799, 0.7886], ["O", 0.8633, 0.3059, 0.7892], ["Ta", 0.1687, 0.1654, 0.5132], ["Sc", 0.4345, 0.3912, 0.5305], ["O", 0.2004, 0.173, 0.4544], ["O", 0.9868, 0.4236, 0.6351], ["O", 0.012, 0.9818, 0.9002], ["O", 0.914, 0.9335, 0.6462], ["O", 0.539, 0.2101, 0.965], ["O", 0.5988, 0.282, 0.8871], ["Ta", 0.6581, 0.5173, 0.6846], ["O", 0.1001, 0.3809, 0.7215], ["O", 0.8263, 0.803, 0.903], ["O", 0.3342, 0.8613, 0.8495], ["O", 0.0603, 0.1299, 0.9724], ["O", 0.1319, 0.762, 0.5568], ["O", 0.6688, 0.896, 0.8465], ["Sc", 0.5406, 0.0536, 0.5353], ["O", 0.509, 0.0593, 0.4748], ["Sc", 0.768, 0.8134, 0.642], ["Sc", 0.8806, 0.103, 0.5295], ["O", 0.3053, 0.0381, 0.9453], ["O", 0.3813, 0.6587, 0.9004], ["O", 0.1634, 0.8827, 0.6329], ["O", 0.886, 0.832, 0.5496], ["O", 0.8262, 0.181, 0.8878], ["O", 0.657, 0.649, 0.8742], ["Ta", 0.0178, 0.8479, 0.5866], ["Ta", 0.5575, 0.05, 0.759], ["O", 0.0007, 0.7271, 0.9564], ["Sc", 0.9427, 0.1108, 0.6305], ["O", 0.2202, 0.4754, 0.8636], ["O", 0.717, 0.7412, 0.4845], ["O", 0.3055, 0.4612, 0.7542], ["Ta", 0.4207, 0.5655, 0.7804], ["O", 0.4416, 0.0917, 0.5927], ["Sc", 0.9936, 0.238, 0.7556], ["O", 0.4043, 0.9832, 0.774], ["O", 0.4931, 0.4919, 0.6664], ["O", 0.3664, 0.3574, 0.4437], ["O", 0.6117, 0.6364, 0.9902], ["O", 0.7163, 0.7212, 0.5899], ["O", 0.4834, 0.7975, 0.7001], ["O", 0.47, 0.7422, 0.786], ["O", 0.7302, 0.4587, 0.6338], ["Ta", 0.7013, 0.8192, 0.539], ["O", 0.8785, 0.8807, 0.4481], ["O", 0.0163, 0.0431, 0.4854], ["O", 0.3326, 0.2233, 0.8642], ["Ta", 0.7548, 0.7552, 0.8442], ["O", 0.7444, 0.0499, 0.9558], ["O", 0.615, 0.2293, 0.636], ["O", 0.9547, 0.8376, 0.7325], ["Ta", 0.1394, 0.5404, 0.7497], ["O", 0.0025, 0.5351, 0.7836], ["Sc", 0.7349, 0.2536, 0.8341], ["O", 0.5494, 0.8098, 0.9449], ["Ta", 0.3418, 0.821, 0.6709], ["Ta", 0.0968, 0.3295, 0.6621], ["Sc", 0.5956, 0.4788, 0.8766], ["O", 0.87, 0.8846, 0.9945], ["O", 0.7862, 0.4335, 0.5557], ["O", 0.5076, 0.0025, 0.8978], ["O", 0.5107, 0.4283, 0.5885], ["O", 0.3703, 0.3709, 0.9857], ["O", 0.9496, 0.7167, 0.6277], ["Ta", 0.9735, 0.1404, 0.9179], ["Ta", 0.3748, 0.5077, 0.62], ["O", 0.2406, 0.0386, 0.5435], ["O", 0.6983, 0.4458, 0.9473], ["O", 0.0553, 0.6512, 0.8753], ["O", 0.2549, 0.4064, 0.6447], ["O", 0.21, 0.5347, 0.956], ["O", 0.5078, 0.4936, 0.4851], ["Sc", 0.8843, 0.548, 0.6003], ["O", 0.2833, 0.2825, 0.5272], ["O", 0.3712, 0.8525, 0.9865], ["O", 0.377, 0.8735, 0.4458], ["O", 0.0211, 0.249, 0.5308], ["O", 0.7941, 0.2153, 0.487], ["O", 0.007, 0.5311, 0.5556], ["O", 0.0134, 0.0265, 0.5771], ["O", 0.9439, 0.0714, 0.7796], ["Sc", 0.0539, 0.7982, 0.6811], ["O", 0.8947, 0.2718, 0.9608], ["O", 0.2296, 0.8247, 0.714], ["O", 0.0566, 0.5088, 0.4774], ["O", 0.7222, 0.4365, 0.8349], ["O", 0.1365, 0.2692, 0.7984], ["O", 0.0978, 0.6276, 0.7029], ["O", 0.7101, 0.6852, 0.6867], ["Sc", 0.6634, 0.9187, 0.9139], ["O", 0.7579, 0.4426, 0.7241], ["Ta", 0.3162, 0.841, 0.7942], ["Sc", 0.2465, 0.0447, 0.6063], ["Sc", 0.4398, 0.1572, 0.9112], ["O", 0.6167, 0.1636, 0.7966], ["O", 0.1532, 0.9146, 0.7917], ["Sc", 0.7083, 0.2573, 0.9379], ["O", 0.1357, 0.1838, 0.6279], ["O", 0.8878, 0.387, 0.4473], ["O", 0.6465, 0.9572, 0.6381], ["O", 0.5555, 0.5618, 0.7425], ["O", 0.4658, 0.4913, 0.8293], ["O", 0.67, 0.9264, 0.7516], ["O", 0.309, 0.5203, 0.5619], ["O", 0.9803, 0.206, 0.6877], ["Sc", 0.1646, 0.6048, 0.5264], ["Sc", 0.9341, 0.4065, 0.5165], ["O", 0.1911, 0.7951, 0.9148], ["Ta", 0.0049, 0.7968, 0.9013], ["Ta", 0.9864, 0.9105, 0.7837], ["O", 0.7245, 0.9976, 0.5358], ["O", 0.2346, 0.6928, 0.4772], ["O", 0.8172, 0.1983, 0.589]]}, "structure_after_r2scan": {"lattice_angstrom": [[10.88, 0.0, 0.0], [0.0, 10.88, 0.0], [0.0, 0.0, 31.479]], "sites_fractional": [["Si", 0.9848, 0.9849, 0.4361], ["Si", 0.2736, 0.2612, 0.4211], ["Si", 0.9971, 0.486, 0.4284], ["Si", 0.2778, 0.765, 0.4338], ["Si", 0.4728, 0.984, 0.4315], ["Si", 0.7905, 0.268, 0.436], ["Si", 0.4751, 0.4666, 0.4353], ["Si", 0.7721, 0.7795, 0.4357], ["Si", 0.1292, 0.3769, 0.3843], ["Si", 0.3827, 0.1198, 0.3828], ["Si", 0.129, 0.8747, 0.3935], ["Si", 0.3825, 0.6216, 0.3912], ["Si", 0.6305, 0.3689, 0.3949], ["Si", 0.8835, 0.1253, 0.3901], ["Si", 0.6258, 0.878, 0.3919], ["Si", 0.8767, 0.6315, 0.3921], ["Si", 0.0012, 0.2489, 0.3444], ["Si", 0.2456, 0.9973, 0.3452], ["Si", 0.0028, 0.7534, 0.3474], ["Si", 0.2553, 0.5066, 0.3448], ["Si", 0.5092, 0.2529, 0.3453], ["Si", 0.7504, 0.0026, 0.3471], ["Si", 0.5043, 0.7494, 0.3469], ["Si", 0.7496, 0.5006, 0.3486], ["Si", 0.125, 0.125, 0.3024], ["Si", 0.375, 0.375, 0.3024], ["Si", 0.125, 0.625, 0.3024], ["Si", 0.375, 0.875, 0.3024], ["Si", 0.625, 0.125, 0.3024], ["Si", 0.875, 0.375, 0.3024], ["Si", 0.625, 0.625, 0.3024], ["Si", 0.875, 0.875, 0.3024], ["Si", 0.0, 0.0, 0.2592], ["Si", 0.25, 0.25, 0.2592], ["Si", 0.0, 0.5, 0.2592], ["Si", 0.25, 0.75, 0.2592], ["Si", 0.5, 0.0, 0.2592], ["Si", 0.75, 0.25, 0.2592], ["Si", 0.5, 0.5, 0.2592], ["Si", 0.75, 0.75, 0.2592], ["Si", 0.125, 0.375, 0.216], ["Si", 0.375, 0.125, 0.216], ["Si", 0.125, 0.875, 0.216], ["Si", 0.375, 0.625, 0.216], ["Si", 0.625, 0.375, 0.216], ["Si", 0.875, 0.125, 0.216], ["Si", 0.625, 0.875, 0.216], ["Si", 0.875, 0.625, 0.216], ["Si", 0.0, 0.25, 0.1728], ["Si", 0.25, 0.0, 0.1728], ["Si", 0.0, 0.75, 0.1728], ["Si", 0.25, 0.5, 0.1728], ["Si", 0.5, 0.25, 0.1728], ["Si", 0.75, 0.0, 0.1728], ["Si", 0.5, 0.75, 0.1728], ["Si", 0.75, 0.5, 0.1728], ["Si", 0.125, 0.125, 0.1296], ["Si", 0.375, 0.375, 0.1296], ["Si", 0.125, 0.625, 0.1296], ["Si", 0.375, 0.875, 0.1296], ["Si", 0.625, 0.125, 0.1296], ["Si", 0.875, 0.375, 0.1296], ["Si", 0.625, 0.625, 0.1296], ["Si", 0.875, 0.875, 0.1296], ["Si", 0.0054, 0.9976, 0.0862], ["Si", 0.2438, 0.2499, 0.0855], ["Si", 0.9951, 0.5014, 0.0841], ["Si", 0.2489, 0.7516, 0.0836], ["Si", 0.4998, 0.0015, 0.0864], ["Si", 0.7453, 0.2545, 0.0874], ["Si", 0.4944, 0.5065, 0.0867], ["Si", 0.7473, 0.7484, 0.0856], ["Si", 0.1191, 0.3754, 0.04], ["Si", 0.37, 0.1218, 0.0435], ["Si", 0.13, 0.8813, 0.0376], ["Si", 0.3789, 0.6315, 0.0393], ["Si", 0.6181, 0.3793, 0.045], ["Si", 0.8716, 0.1256, 0.0483], ["Si", 0.6222, 0.8763, 0.0427], ["Si", 0.8589, 0.6149, 0.0392], ["Si", 0.9945, 0.2332, 0.002], ["Si", 0.2921, 0.9803, 0.9927], ["Si", 0.9654, 0.7732, 0.0059], ["Si", 0.2713, 0.4796, 0.0001], ["Si", 0.4718, 0.2732, 0.0056], ["Si", 0.7687, 0.9887, 0.004], ["Si", 0.5136, 0.7545, 0.9937], ["Si", 0.6987, 0.514, 0.9934], ["O", 0.1006, 0.2582, 0.8872], ["O", 0.9069, 0.836, 0.8181], ["O", 0.2572, 0.6519, 0.7813], ["Ta", 0.5396, 0.0785, 0.6448], ["Ta", 0.6797, 0.3207, 0.5841], ["Sc", 0.6202, 0.732, 0.7455], ["Ta", 0.2091, 0.3197, 0.8446], ["O", 0.5396, 0.8632, 0.5435], ["O", 0.581, 0.2501, 0.5421], ["O", 0.3497, 0.6805, 0.6322], ["Ta", 0.2219, 0.6229, 0.9038], ["Sc", 0.3818, 0.8647, 0.9148], ["O", 0.5435, 0.108, 0.7069], ["Sc", 0.8182, 0.4696, 0.7813], ["O", 0.374, 0.9932, 0.658], ["O", 0.7446, 0.6577, 0.7895], ["O", 0.8654, 0.2885, 0.7865], ["Ta", 0.1667, 0.163, 0.5142], ["Sc", 0.4318, 0.3911, 0.5273], ["O", 0.2045, 0.1743, 0.4562], ["O", 0.9927, 0.4293, 0.633], ["O", 0.0332, 0.9898, 0.9015], ["O", 0.9063, 0.94, 0.6373], ["O", 0.5367, 0.2123, 0.9634], ["O", 0.6142, 0.269, 0.8874], ["Ta", 0.6571, 0.5081, 0.6834], ["O", 0.1248, 0.3635, 0.7188], ["O", 0.8391, 0.8286, 0.8972], ["O", 0.3219, 0.8534, 0.8484], ["O", 0.0776, 0.1376, 0.9723], ["O", 0.1317, 0.7648, 0.5566], ["O", 0.641, 0.8531, 0.8484], ["Sc", 0.5392, 0.0498, 0.534], ["O", 0.5107, 0.0591, 0.4737], ["Sc", 0.7733, 0.8111, 0.6434], ["Sc", 0.8778, 0.1049, 0.5256], ["O", 0.31, 0.0378, 0.944], ["O", 0.3807, 0.6626, 0.8999], ["O", 0.1648, 0.883, 0.632], ["O", 0.8881, 0.8283, 0.5471], ["O", 0.8437, 0.1733, 0.8882], ["O", 0.7221, 0.6204, 0.88], ["Ta", 0.0155, 0.854, 0.5847], ["Ta", 0.5647, 0.0344, 0.7597], ["O", 0.9979, 0.7182, 0.9581], ["Sc", 0.9417, 0.1151, 0.6261], ["O", 0.2129, 0.4874, 0.8613], ["O", 0.7167, 0.7419, 0.4834], ["O", 0.3021, 0.4316, 0.7746], ["Ta", 0.4267, 0.5532, 0.7864], ["O", 0.4467, 0.0864, 0.5929], ["Sc", 0.9978, 0.2326, 0.7505], ["O", 0.4078, 0.9718, 0.7738], ["O", 0.493, 0.4918, 0.6639], ["O", 0.3669, 0.3591, 0.4452], ["O", 0.6065, 0.628, 0.9862], ["O", 0.7204, 0.723, 0.5904], ["O", 0.494, 0.7968, 0.7], ["O", 0.4691, 0.7312, 0.7868], ["O", 0.7316, 0.4566, 0.6324], ["Ta", 0.702, 0.8179, 0.5382], ["O", 0.876, 0.8838, 0.447], ["O", 0.0161, 0.0441, 0.4833], ["O", 0.346, 0.2361, 0.8607], ["Ta", 0.7641, 0.7443, 0.8431], ["O", 0.7297, 0.0455, 0.9568], ["O", 0.6161, 0.2298, 0.6343], ["O", 0.9564, 0.8119, 0.7207], ["Ta", 0.1509, 0.5189, 0.7513], ["O", 0.0037, 0.519, 0.7788], ["Sc", 0.7457, 0.2372, 0.8347], ["O", 0.5508, 0.8057, 0.9435], ["Ta", 0.3552, 0.8214, 0.6696], ["Ta", 0.1028, 0.3298, 0.6581], ["Sc", 0.6246, 0.4677, 0.8811], ["O", 0.872, 0.885, 0.9905], ["O", 0.7843, 0.4349, 0.5537], ["O", 0.5092, 0.0019, 0.8959], ["O", 0.5129, 0.4316, 0.5853], ["O", 0.3708, 0.3722, 0.985], ["O", 0.9542, 0.7159, 0.6266], ["Ta", 0.9976, 0.1523, 0.9167], ["Ta", 0.378, 0.5118, 0.6159], ["O", 0.2461, 0.0365, 0.5433], ["O", 0.7026, 0.4345, 0.9482], ["O", 0.0594, 0.6825, 0.8727], ["O", 0.26, 0.4084, 0.64], ["O", 0.2125, 0.5332, 0.9547], ["O", 0.5109, 0.4963, 0.4841], ["Sc", 0.8839, 0.5498, 0.5982], ["O", 0.2793, 0.2814, 0.529], ["O", 0.3758, 0.8536, 0.9855], ["O", 0.3748, 0.8764, 0.4451], ["O", 0.018, 0.2512, 0.5288], ["O", 0.7899, 0.2161, 0.4846], ["O", 0.0045, 0.5341, 0.5534], ["O", 0.0154, 0.0315, 0.5725], ["O", 0.9516, 0.0587, 0.7615], ["Sc", 0.076, 0.7645, 0.6767], ["O", 0.9042, 0.2669, 0.9598], ["O", 0.2409, 0.8129, 0.7114], ["O", 0.0541, 0.5117, 0.4756], ["O", 0.7313, 0.4167, 0.8341], ["O", 0.1298, 0.2592, 0.7978], ["O", 0.1288, 0.6025, 0.7015], ["O", 0.7103, 0.674, 0.6873], ["Sc", 0.6627, 0.9141, 0.9125], ["O", 0.752, 0.4284, 0.7233], ["Ta", 0.3145, 0.8318, 0.7928], ["Sc", 0.2539, 0.0422, 0.6058], ["Sc", 0.4435, 0.1582, 0.9093], ["O", 0.6254, 0.1425, 0.7985], ["O", 0.1491, 0.8931, 0.7851], ["Sc", 0.7154, 0.243, 0.9398], ["O", 0.1411, 0.184, 0.6248], ["O", 0.8856, 0.3887, 0.4455], ["O", 0.6493, 0.9547, 0.6372], ["O", 0.5463, 0.5464, 0.7431], ["O", 0.4882, 0.5011, 0.8366], ["O", 0.6758, 0.9087, 0.7532], ["O", 0.3108, 0.5246, 0.5587], ["O", 0.979, 0.2129, 0.6821], ["Sc", 0.1619, 0.6099, 0.5243], ["Sc", 0.9326, 0.4085, 0.5141], ["O", 0.1968, 0.7972, 0.9219], ["Ta", 0.0131, 0.8097, 0.908], ["Ta", 0.9842, 0.8979, 0.7706], ["O", 0.7245, 0.9951, 0.5343], ["O", 0.232, 0.6967, 0.4758], ["O", 0.8147, 0.2001, 0.5856]]}, "definitions": "The barrier for holes is the channel's valence edge less the insulator's, and that for electrons is the insulator's conduction edge less the channel's. By our own rule, the glass's valence edge passes over one filled level for every 20 anions, which in oxides usually puts it 0.2 to 0.7 eV under the highest, and with nitrogen can put it further. Its conduction edge passes over up to as many empty levels that are spread over fewer than ten atoms.", "run_times": ["r²SCAN and HSE06 on the channel's crystal in our DFT code (8 atoms): 26 s on 16 vCPUs (Intel Xeon).", "melt, quench and vibrations of the glass with PET-MAD, 6 runs (102 atoms): 1,487 to 1,581 s each on 4 vCPUs (AMD EPYC).", "r²SCAN relaxation of the glass in our DFT code, 6 runs (102 atoms): 207 to 460 s each on 16 vCPUs (AMD EPYC).", "levels of the glass in our DFT code, once with HSE06 and twice with dielectric-dependent PBE0, 6 runs (102 atoms): 228 to 411 s each on 16 vCPUs (AMD EPYC).", "melt and quench of the insulator on the channel with PET-MAD, 10 runs (218 atoms): 449 to 1,263 s each on 16 vCPUs (AMD EPYC, Intel Xeon).", "r²SCAN relaxation of the stack in our DFT code, 10 runs (218 atoms): 136 to 573 s each on 16 vCPUs (AMD EPYC, Intel Xeon)."]}